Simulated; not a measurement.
{"formula": "Gd2MoO6", "space_group": "C2/c", "property": "shifts of the vibrations at Γ with pressure", "method": {"name": "harmonic modes at Γ, from force constants by displacements in r²SCAN, in cells with 2% less and more volume, with the shape and atoms relaxed, in the same magnetic order", "program": "The DFT code, with our own scripts for the modes and their slopes", "known_error": "We haven't tested a magnet's slopes against measurement, but in 14 insulators without moments, half of 62 measured slopes, all under 10 cm⁻¹ per GPa, were met within 0.4."}, "notes": ["A Grüneisen parameter is −d ln ν/d ln V, and a slope is that times the frequency over the bulk modulus, both at zero pressure and 0 K.", "In our tests, two codes' Grüneisen parameters differed by up to 0.15 for lines above 170 cm⁻¹, and mostly by up to 0.4 for those from 90 to 150, and none under 90 was compared. For a line near 90 cm⁻¹ that pressure softens fast, they were −5.9 and −4.4.", "Polar modes are taken at their transverse frequencies.", "The cell's angles change too, so the axes' changes needn't add up to the volume's.", "The remaining notes are on the crystal's structure and ground state.", "The gap in r²SCAN is typically 20 to 30% too narrow, by our tests.", "r²SCAN can choose the wrong magnetic order, or give one to a crystal that really has none."], "caution": "The crystal's structure or ground state is in some doubt; see the notes after the results.", "structure": {"cell": {"a": 16.542, "b": 11.184, "c": 5.421, "beta": 108.26}, "sites": [["Gd", "4e", 0, 0.1096, 0.25], ["Gd", "4e", 0, 0.6349, 0.25], ["Gd", "8f", 0.1689, 0.1166, 0.881], ["Mo", "8f", 0.1544, 0.3588, 0.4396], ["O", "8f", 0.073, 0.2367, 0.5862], ["O", "8f", 0.0808, 0.4668, 0.4848], ["O", "8f", 0.092, 0.0175, 0.0796], ["O", "8f", 0.1063, 0.2795, 0.1385], ["O", "8f", 0.2276, 0.2971, 0.736], ["O", "8f", 0.2337, 0.4469, 0.3619]], "relaxed_in": "r²SCAN", "starting_structure": "a calculated one from the Materials Project"}, "values": {"highest_mode_slope_cm-1_per_GPa": 2.0, "highest_mode_gruneisen_parameter": 0.27, "least_gruneisen_parameter_of_modes_from_50_cm-1": -1.1, "modes": [{"frequency_cm-1": 74, "symmetry": "Ag", "allowed_in": "Raman", "gruneisen_parameter": 2.7, "slope_cm-1_per_GPa": 1.7, "kinetic_energy_and_motion": "Gd 83%"}, {"frequency_cm-1": 79, "symmetry": "Bu", "allowed_in": "infrared", "gruneisen_parameter": 1.1, "slope_cm-1_per_GPa": 0.7, "kinetic_energy_and_motion": "Gd 66%, Mo 20%"}, {"frequency_cm-1": 79, "symmetry": "Bg", "allowed_in": "Raman", "gruneisen_parameter": 1.9, "slope_cm-1_per_GPa": 1.2, "kinetic_energy_and_motion": "Gd 83%"}, {"frequency_cm-1": 87, "symmetry": "Au", "allowed_in": "infrared", "gruneisen_parameter": 1.3, "slope_cm-1_per_GPa": 1.0, "kinetic_energy_and_motion": "Gd 82%"}, {"frequency_cm-1": 91, "symmetry": "Bg", "allowed_in": "Raman", "gruneisen_parameter": 1.4, "slope_cm-1_per_GPa": 1.1, "kinetic_energy_and_motion": "Gd 70%, O 17%"}, {"frequency_cm-1": 92, "symmetry": "Bu", "allowed_in": "infrared", "gruneisen_parameter": 3.1, "slope_cm-1_per_GPa": 2.5, "kinetic_energy_and_motion": "Gd 87%"}, {"frequency_cm-1": 98, "symmetry": "Bu", "allowed_in": "infrared", "gruneisen_parameter": 1.1, "slope_cm-1_per_GPa": 1.0, "kinetic_energy_and_motion": "Gd 62%, Mo 21%, O 18%"}, {"frequency_cm-1": 99, "symmetry": "Ag", "allowed_in": "Raman", "gruneisen_parameter": 1.7, "slope_cm-1_per_GPa": 1.4, "kinetic_energy_and_motion": "Gd 73%, Mo 16%"}, {"frequency_cm-1": 102, "symmetry": "Bg", "allowed_in": "Raman", "gruneisen_parameter": 2.8, "slope_cm-1_per_GPa": 2.4, "kinetic_energy_and_motion": "Gd 66%, Mo 18%, O 16%"}, {"frequency_cm-1": 103, "symmetry": "Au", "allowed_in": "infrared", "gruneisen_parameter": 0.7, "slope_cm-1_per_GPa": 0.6, "kinetic_energy_and_motion": "Gd 75%, Mo 16%"}, {"frequency_cm-1": 106, "symmetry": "Ag", "allowed_in": "Raman", "gruneisen_parameter": 2.1, "slope_cm-1_per_GPa": 1.9, "kinetic_energy_and_motion": "Gd 62%, Mo 21%, O 17%"}, {"frequency_cm-1": 114, "symmetry": "Bg", "allowed_in": "Raman", "gruneisen_parameter": 1.6, "slope_cm-1_per_GPa": 1.6, "kinetic_energy_and_motion": "Gd 86%"}, {"frequency_cm-1": 117, "symmetry": "Bg", "allowed_in": "Raman", "gruneisen_parameter": 1.5, "slope_cm-1_per_GPa": 1.5, "kinetic_energy_and_motion": "Gd 77%"}, {"frequency_cm-1": 118, "symmetry": "Au", "allowed_in": "infrared", "gruneisen_parameter": 0.6, "slope_cm-1_per_GPa": 0.6, "kinetic_energy_and_motion": "Gd 67%, Mo 17%, O 16%"}, {"frequency_cm-1": 121, "symmetry": "Bg", "allowed_in": "Raman", "gruneisen_parameter": 2.1, "slope_cm-1_per_GPa": 2.1, "kinetic_energy_and_motion": "Gd 66%, Mo 26%"}, {"frequency_cm-1": 125, "symmetry": "Ag", "allowed_in": "Raman", "gruneisen_parameter": 2.7, "slope_cm-1_per_GPa": 2.9, "kinetic_energy_and_motion": "Gd 74%, Mo 17%"}, {"frequency_cm-1": 129, "symmetry": "Ag", "allowed_in": "Raman", "gruneisen_parameter": 0.2, "slope_cm-1_per_GPa": 0.2, "kinetic_energy_and_motion": "Mo 39%, Gd 32%, O 29%; shifts MoO₄ groups"}, {"frequency_cm-1": 129, "symmetry": "Bu", "allowed_in": "infrared", "gruneisen_parameter": 2.2, "slope_cm-1_per_GPa": 2.4, "kinetic_energy_and_motion": "Gd 68%, O 21%"}, {"frequency_cm-1": 135, "symmetry": "Au", "allowed_in": "infrared", "gruneisen_parameter": 1.5, "slope_cm-1_per_GPa": 1.8, "kinetic_energy_and_motion": "Gd 74%, Mo 17%"}, {"frequency_cm-1": 138, "symmetry": "Bg", "allowed_in": "Raman", "gruneisen_parameter": 2.2, "slope_cm-1_per_GPa": 2.6, "kinetic_energy_and_motion": "Gd 77%"}, {"frequency_cm-1": 139, "symmetry": "Au", "allowed_in": "infrared", "gruneisen_parameter": 3.0, "slope_cm-1_per_GPa": 3.6, "kinetic_energy_and_motion": "Mo 40%, O 32%, Gd 28%; shifts MoO₄ groups"}, {"frequency_cm-1": 139, "symmetry": "Bu", "allowed_in": "infrared", "gruneisen_parameter": 2.3, "slope_cm-1_per_GPa": 2.8, "kinetic_energy_and_motion": "Gd 39%, O 33%, Mo 28%"}, {"frequency_cm-1": 151, "symmetry": "Bu", "allowed_in": "infrared", "gruneisen_parameter": 2.0, "slope_cm-1_per_GPa": 2.6, "kinetic_energy_and_motion": "Gd 49%, O 27%, Mo 24%"}, {"frequency_cm-1": 152, "symmetry": "Ag", "allowed_in": "Raman", "gruneisen_parameter": 2.4, "slope_cm-1_per_GPa": 3.1, "kinetic_energy_and_motion": "O 46%, Gd 31%, Mo 24%"}, {"frequency_cm-1": 152, "symmetry": "Au", "allowed_in": "infrared", "gruneisen_parameter": 2.0, "slope_cm-1_per_GPa": 2.6, "kinetic_energy_and_motion": "O 44%, Mo 35%, Gd 21%; shifts MoO₄ groups"}, {"frequency_cm-1": 165, "symmetry": "Ag", "allowed_in": "Raman", "gruneisen_parameter": 1.5, "slope_cm-1_per_GPa": 2.1, "kinetic_energy_and_motion": "Gd 36%, O 33%, Mo 31%"}, {"frequency_cm-1": 166, "symmetry": "Bg", "allowed_in": "Raman", "gruneisen_parameter": 1.9, "slope_cm-1_per_GPa": 2.6, "kinetic_energy_and_motion": "Gd 47%, Mo 28%, O 25%"}, {"frequency_cm-1": 167, "symmetry": "Bu", "allowed_in": "infrared", "gruneisen_parameter": -1.1, "slope_cm-1_per_GPa": -1.5, "kinetic_energy_and_motion": "O 80%"}, {"frequency_cm-1": 171, "symmetry": "Au", "allowed_in": "infrared", "gruneisen_parameter": 1.48, "slope_cm-1_per_GPa": 2.2, "kinetic_energy_and_motion": "Gd 49%, O 26%, Mo 25%"}, {"frequency_cm-1": 175, "symmetry": "Bu", "allowed_in": "infrared", "gruneisen_parameter": 2.41, "slope_cm-1_per_GPa": 3.6, "kinetic_energy_and_motion": "Gd 52%, O 27%, Mo 20%"}, {"frequency_cm-1": 178, "symmetry": "Bg", "allowed_in": "Raman", "gruneisen_parameter": 2.06, "slope_cm-1_per_GPa": 3.1, "kinetic_energy_and_motion": "Mo 57%, O 33%; shifts MoO₄ groups"}, {"frequency_cm-1": 187, "symmetry": "Ag", "allowed_in": "Raman", "gruneisen_parameter": 1.58, "slope_cm-1_per_GPa": 2.5, "kinetic_energy_and_motion": "O 72%, Gd 18%"}, {"frequency_cm-1": 190, "symmetry": "Bg", "allowed_in": "Raman", "gruneisen_parameter": 1.7, "slope_cm-1_per_GPa": 2.8, "kinetic_energy_and_motion": "Gd 51%, O 48%"}, {"frequency_cm-1": 195, "symmetry": "Bu", "allowed_in": "infrared", "gruneisen_parameter": 1.56, "slope_cm-1_per_GPa": 2.6, "kinetic_energy_and_motion": "Gd 74%, O 20%"}, {"frequency_cm-1": 196, "symmetry": "Ag", "allowed_in": "Raman", "gruneisen_parameter": 2.06, "slope_cm-1_per_GPa": 3.5, "kinetic_energy_and_motion": "O 65%, Gd 26%"}, {"frequency_cm-1": 204, "symmetry": "Ag", "allowed_in": "Raman", "gruneisen_parameter": 2.35, "slope_cm-1_per_GPa": 4.1, "kinetic_energy_and_motion": "O 44%, Gd 42%"}, {"frequency_cm-1": 206, "symmetry": "Bu", "allowed_in": "infrared", "gruneisen_parameter": 0.95, "slope_cm-1_per_GPa": 1.7, "kinetic_energy_and_motion": "O 79%; turns MoO₄ groups"}, {"frequency_cm-1": 206, "symmetry": "Au", "allowed_in": "infrared", "gruneisen_parameter": 1.19, "slope_cm-1_per_GPa": 2.1, "kinetic_energy_and_motion": "O 63%, Gd 21%, Mo 16%"}, {"frequency_cm-1": 209, "symmetry": "Bg", "allowed_in": "Raman", "gruneisen_parameter": 2.58, "slope_cm-1_per_GPa": 4.6, "kinetic_energy_and_motion": "O 36%, Gd 35%, Mo 29%"}, {"frequency_cm-1": 223, "symmetry": "Bu", "allowed_in": "infrared", "gruneisen_parameter": 1.06, "slope_cm-1_per_GPa": 2.0, "kinetic_energy_and_motion": "O 62%, Gd 29%"}, {"frequency_cm-1": 223, "symmetry": "Au", "allowed_in": "infrared", "gruneisen_parameter": 0.28, "slope_cm-1_per_GPa": 0.5, "kinetic_energy_and_motion": "O 89%; turns MoO₄ groups"}, {"frequency_cm-1": 225, "symmetry": "Bg", "allowed_in": "Raman", "gruneisen_parameter": 1.38, "slope_cm-1_per_GPa": 2.7, "kinetic_energy_and_motion": "O 81%, Gd 17%"}, {"frequency_cm-1": 241, "symmetry": "Ag", "allowed_in": "Raman", "gruneisen_parameter": 1.64, "slope_cm-1_per_GPa": 3.4, "kinetic_energy_and_motion": "O 85%"}, {"frequency_cm-1": 243, "symmetry": "Au", "allowed_in": "infrared", "gruneisen_parameter": 1.2, "slope_cm-1_per_GPa": 2.5, "kinetic_energy_and_motion": "O 94%"}, {"frequency_cm-1": 257, "symmetry": "Bg", "allowed_in": "Raman", "gruneisen_parameter": 2.26, "slope_cm-1_per_GPa": 5.0, "kinetic_energy_and_motion": "O 95%; turns MoO₄ groups"}, {"frequency_cm-1": 260, "symmetry": "Bu", "allowed_in": "infrared", "gruneisen_parameter": 2.53, "slope_cm-1_per_GPa": 5.6, "kinetic_energy_and_motion": "O 87%; stretches Gd–O"}, {"frequency_cm-1": 261, "symmetry": "Au", "allowed_in": "infrared", "gruneisen_parameter": 1.61, "slope_cm-1_per_GPa": 3.6, "kinetic_energy_and_motion": "O 83%; turns MoO₄ groups"}, {"frequency_cm-1": 271, "symmetry": "Bu", "allowed_in": "infrared", "gruneisen_parameter": 1.55, "slope_cm-1_per_GPa": 3.6, "kinetic_energy_and_motion": "O 92%; stretches Gd–O"}, {"frequency_cm-1": 271, "symmetry": "Ag", "allowed_in": "Raman", "gruneisen_parameter": 1.65, "slope_cm-1_per_GPa": 3.8, "kinetic_energy_and_motion": "O 94%; stretches Gd–O"}, {"frequency_cm-1": 278, "symmetry": "Bg", "allowed_in": "Raman", "gruneisen_parameter": 2.13, "slope_cm-1_per_GPa": 5.1, "kinetic_energy_and_motion": "O 94%; turns MoO₄ groups"}, {"frequency_cm-1": 283, "symmetry": "Ag", "allowed_in": "Raman", "gruneisen_parameter": 0.6, "slope_cm-1_per_GPa": 1.5, "kinetic_energy_and_motion": "O 86%; bends MoO₄ groups"}, {"frequency_cm-1": 297, "symmetry": "Bu", "allowed_in": "infrared", "gruneisen_parameter": 0.8, "slope_cm-1_per_GPa": 2.0, "kinetic_energy_and_motion": "O 92%; bends MoO₄ groups"}, {"frequency_cm-1": 305, "symmetry": "Au", "allowed_in": "infrared", "gruneisen_parameter": 1.73, "slope_cm-1_per_GPa": 4.5, "kinetic_energy_and_motion": "O 97%; stretches Gd–O"}, {"frequency_cm-1": 310, "symmetry": "Ag", "allowed_in": "Raman", "gruneisen_parameter": 0.99, "slope_cm-1_per_GPa": 2.6, "kinetic_energy_and_motion": "O 95%; bends MoO₄ groups"}, {"frequency_cm-1": 323, "symmetry": "Au", "allowed_in": "infrared", "gruneisen_parameter": 1.94, "slope_cm-1_per_GPa": 5.3, "kinetic_energy_and_motion": "O 96%; stretches Gd–O"}, {"frequency_cm-1": 323, "symmetry": "Bg", "allowed_in": "Raman", "gruneisen_parameter": 0.74, "slope_cm-1_per_GPa": 2.0, "kinetic_energy_and_motion": "O 98%; bends MoO₄ groups"}, {"frequency_cm-1": 329, "symmetry": "Bu", "allowed_in": "infrared", "gruneisen_parameter": 0.9, "slope_cm-1_per_GPa": 2.5, "kinetic_energy_and_motion": "O 89%; bends MoO₄ groups"}, {"frequency_cm-1": 335, "symmetry": "Ag", "allowed_in": "Raman", "gruneisen_parameter": 1.42, "slope_cm-1_per_GPa": 4.1, "kinetic_energy_and_motion": "O 86%; stretches Gd–O"}, {"frequency_cm-1": 337, "symmetry": "Au", "allowed_in": "infrared", "gruneisen_parameter": 1.17, "slope_cm-1_per_GPa": 3.4, "kinetic_energy_and_motion": "O 96%; bends MoO₄ groups"}, {"frequency_cm-1": 357, "symmetry": "Bg", "allowed_in": "Raman", "gruneisen_parameter": 1.38, "slope_cm-1_per_GPa": 4.2, "kinetic_energy_and_motion": "O 98%; bends MoO₄ groups"}, {"frequency_cm-1": 361, "symmetry": "Bu", "allowed_in": "infrared", "gruneisen_parameter": 1.43, "slope_cm-1_per_GPa": 4.4, "kinetic_energy_and_motion": "O 92%; stretches Gd–O"}, {"frequency_cm-1": 365, "symmetry": "Ag", "allowed_in": "Raman", "gruneisen_parameter": 0.91, "slope_cm-1_per_GPa": 2.9, "kinetic_energy_and_motion": "O 95%; stretches Gd–O"}, {"frequency_cm-1": 366, "symmetry": "Au", "allowed_in": "infrared", "gruneisen_parameter": 0.83, "slope_cm-1_per_GPa": 2.6, "kinetic_energy_and_motion": "O 95%; bends MoO₄ groups"}, {"frequency_cm-1": 370, "symmetry": "Bu", "allowed_in": "infrared", "gruneisen_parameter": 0.82, "slope_cm-1_per_GPa": 2.6, "kinetic_energy_and_motion": "O 96%; bends MoO₄ groups"}, {"frequency_cm-1": 372, "symmetry": "Bg", "allowed_in": "Raman", "gruneisen_parameter": 1.03, "slope_cm-1_per_GPa": 3.3, "kinetic_energy_and_motion": "O 92%; bends MoO₄ groups"}, {"frequency_cm-1": 379, "symmetry": "Bg", "allowed_in": "Raman", "gruneisen_parameter": 1.01, "slope_cm-1_per_GPa": 3.3, "kinetic_energy_and_motion": "O 93%; stretches Gd–O"}, {"frequency_cm-1": 384, "symmetry": "Bu", "allowed_in": "infrared", "gruneisen_parameter": 1.28, "slope_cm-1_per_GPa": 4.2, "kinetic_energy_and_motion": "O 97%; stretches Gd–O"}, {"frequency_cm-1": 386, "symmetry": "Ag", "allowed_in": "Raman", "gruneisen_parameter": 1.27, "slope_cm-1_per_GPa": 4.2, "kinetic_energy_and_motion": "O 97%; stretches Gd–O"}, {"frequency_cm-1": 387, "symmetry": "Bg", "allowed_in": "Raman", "gruneisen_parameter": 1.15, "slope_cm-1_per_GPa": 3.8, "kinetic_energy_and_motion": "O 94%; stretches Gd–O"}, {"frequency_cm-1": 393, "symmetry": "Ag", "allowed_in": "Raman", "gruneisen_parameter": 1.1, "slope_cm-1_per_GPa": 3.7, "kinetic_energy_and_motion": "O 94%; bends MoO₄ groups"}, {"frequency_cm-1": 404, "symmetry": "Au", "allowed_in": "infrared", "gruneisen_parameter": 0.73, "slope_cm-1_per_GPa": 2.5, "kinetic_energy_and_motion": "O 95%; bends MoO₄ groups"}, {"frequency_cm-1": 425, "symmetry": "Bu", "allowed_in": "infrared", "gruneisen_parameter": 1.34, "slope_cm-1_per_GPa": 4.9, "kinetic_energy_and_motion": "O 94%; stretches Gd–O"}, {"frequency_cm-1": 429, "symmetry": "Bg", "allowed_in": "Raman", "gruneisen_parameter": 1.05, "slope_cm-1_per_GPa": 3.8, "kinetic_energy_and_motion": "O 96%; bends MoO₄ groups"}, {"frequency_cm-1": 432, "symmetry": "Bu", "allowed_in": "infrared", "gruneisen_parameter": 1.31, "slope_cm-1_per_GPa": 4.8, "kinetic_energy_and_motion": "O 97%; stretches Gd–O"}, {"frequency_cm-1": 432, "symmetry": "Bg", "allowed_in": "Raman", "gruneisen_parameter": 1.3, "slope_cm-1_per_GPa": 4.8, "kinetic_energy_and_motion": "O 96%; stretches Gd–O"}, {"frequency_cm-1": 443, "symmetry": "Au", "allowed_in": "infrared", "gruneisen_parameter": 1.07, "slope_cm-1_per_GPa": 4.0, "kinetic_energy_and_motion": "O 94%"}, {"frequency_cm-1": 445, "symmetry": "Ag", "allowed_in": "Raman", "gruneisen_parameter": 1.0, "slope_cm-1_per_GPa": 3.8, "kinetic_energy_and_motion": "O 97%"}, {"frequency_cm-1": 467, "symmetry": "Au", "allowed_in": "infrared", "gruneisen_parameter": 1.1, "slope_cm-1_per_GPa": 4.4, "kinetic_energy_and_motion": "O 94%; stretches Gd–O"}, {"frequency_cm-1": 472, "symmetry": "Ag", "allowed_in": "Raman", "gruneisen_parameter": 1.25, "slope_cm-1_per_GPa": 5.0, "kinetic_energy_and_motion": "O 98%; stretches Gd–O"}, {"frequency_cm-1": 477, "symmetry": "Bu", "allowed_in": "infrared", "gruneisen_parameter": 1.27, "slope_cm-1_per_GPa": 5.2, "kinetic_energy_and_motion": "O 97%; stretches Gd–O"}, {"frequency_cm-1": 483, "symmetry": "Bg", "allowed_in": "Raman", "gruneisen_parameter": 1.27, "slope_cm-1_per_GPa": 5.2, "kinetic_energy_and_motion": "O 98%; stretches Gd–O"}, {"frequency_cm-1": 501, "symmetry": "Bg", "allowed_in": "Raman", "gruneisen_parameter": 1.03, "slope_cm-1_per_GPa": 4.4, "kinetic_energy_and_motion": "O 98%; stretches Gd–O"}, {"frequency_cm-1": 508, "symmetry": "Au", "allowed_in": "infrared", "gruneisen_parameter": 1.02, "slope_cm-1_per_GPa": 4.5, "kinetic_energy_and_motion": "O 98%; stretches Gd–O"}, {"frequency_cm-1": 510, "symmetry": "Bu", "allowed_in": "infrared", "gruneisen_parameter": 0.82, "slope_cm-1_per_GPa": 3.6, "kinetic_energy_and_motion": "O 96%; stretches Gd–O"}, {"frequency_cm-1": 520, "symmetry": "Ag", "allowed_in": "Raman", "gruneisen_parameter": 0.82, "slope_cm-1_per_GPa": 3.6, "kinetic_energy_and_motion": "O 98%; stretches Gd–O"}, {"frequency_cm-1": 562, "symmetry": "Au", "allowed_in": "infrared", "gruneisen_parameter": 0.79, "slope_cm-1_per_GPa": 3.8, "kinetic_energy_and_motion": "O 98%; stretches Gd–O"}, {"frequency_cm-1": 573, "symmetry": "Ag", "allowed_in": "Raman", "gruneisen_parameter": 0.98, "slope_cm-1_per_GPa": 4.8, "kinetic_energy_and_motion": "O 97%; stretches Gd–O"}, {"frequency_cm-1": 575, "symmetry": "Bg", "allowed_in": "Raman", "gruneisen_parameter": 0.88, "slope_cm-1_per_GPa": 4.3, "kinetic_energy_and_motion": "O 98%; stretches Gd–O"}, {"frequency_cm-1": 600, "symmetry": "Au", "allowed_in": "infrared", "gruneisen_parameter": 0.93, "slope_cm-1_per_GPa": 4.8, "kinetic_energy_and_motion": "O 99%; stretches Gd–O"}, {"frequency_cm-1": 702, "symmetry": "Au", "allowed_in": "infrared", "gruneisen_parameter": 0.09, "slope_cm-1_per_GPa": 0.5, "kinetic_energy_and_motion": "O 82%, Mo 18%; stretches Mo–O antisymmetrically"}, {"frequency_cm-1": 709, "symmetry": "Bu", "allowed_in": "infrared", "gruneisen_parameter": 0.06, "slope_cm-1_per_GPa": 0.4, "kinetic_energy_and_motion": "O 79%, Mo 20%; stretches Mo–O antisymmetrically"}, {"frequency_cm-1": 712, "symmetry": "Ag", "allowed_in": "Raman", "gruneisen_parameter": 0.05, "slope_cm-1_per_GPa": 0.3, "kinetic_energy_and_motion": "O 84%, Mo 16%; stretches Mo–O antisymmetrically"}, {"frequency_cm-1": 718, "symmetry": "Bg", "allowed_in": "Raman", "gruneisen_parameter": 0.11, "slope_cm-1_per_GPa": 0.7, "kinetic_energy_and_motion": "O 81%, Mo 18%; stretches Mo–O antisymmetrically"}, {"frequency_cm-1": 734, "symmetry": "Bg", "allowed_in": "Raman", "gruneisen_parameter": 0.07, "slope_cm-1_per_GPa": 0.4, "kinetic_energy_and_motion": "O 85%, Mo 15%; stretches Mo–O antisymmetrically"}, {"frequency_cm-1": 735, "symmetry": "Au", "allowed_in": "infrared", "gruneisen_parameter": 0.09, "slope_cm-1_per_GPa": 0.6, "kinetic_energy_and_motion": "O 83%, Mo 17%; stretches Mo–O antisymmetrically"}, {"frequency_cm-1": 748, "symmetry": "Bu", "allowed_in": "infrared", "gruneisen_parameter": 0.13, "slope_cm-1_per_GPa": 0.8, "kinetic_energy_and_motion": "O 79%, Mo 20%; stretches Mo–O antisymmetrically"}, {"frequency_cm-1": 756, "symmetry": "Ag", "allowed_in": "Raman", "gruneisen_parameter": 0.09, "slope_cm-1_per_GPa": 0.6, "kinetic_energy_and_motion": "O 81%, Mo 19%; stretches Mo–O antisymmetrically"}, {"frequency_cm-1": 768, "symmetry": "Au", "allowed_in": "infrared", "gruneisen_parameter": 0.16, "slope_cm-1_per_GPa": 1.1, "kinetic_energy_and_motion": "O 82%, Mo 17%; stretches Mo–O antisymmetrically"}, {"frequency_cm-1": 781, "symmetry": "Bg", "allowed_in": "Raman", "gruneisen_parameter": 0.1, "slope_cm-1_per_GPa": 0.7, "kinetic_energy_and_motion": "O 83%, Mo 17%; stretches Mo–O antisymmetrically"}, {"frequency_cm-1": 789, "symmetry": "Bu", "allowed_in": "infrared", "gruneisen_parameter": 0.15, "slope_cm-1_per_GPa": 1.0, "kinetic_energy_and_motion": "O 84%, Mo 15%; stretches Mo–O antisymmetrically"}, {"frequency_cm-1": 837, "symmetry": "Ag", "allowed_in": "Raman", "gruneisen_parameter": 0.1, "slope_cm-1_per_GPa": 0.7, "kinetic_energy_and_motion": "O 91%; stretches Mo–O"}, {"frequency_cm-1": 847, "symmetry": "Bu", "allowed_in": "infrared", "gruneisen_parameter": 0.19, "slope_cm-1_per_GPa": 1.4, "kinetic_energy_and_motion": "O 98%; stretches Mo–O symmetrically"}, {"frequency_cm-1": 856, "symmetry": "Au", "allowed_in": "infrared", "gruneisen_parameter": 0.21, "slope_cm-1_per_GPa": 1.6, "kinetic_energy_and_motion": "O 98%; stretches Mo–O symmetrically"}, {"frequency_cm-1": 862, "symmetry": "Bg", "allowed_in": "Raman", "gruneisen_parameter": 0.23, "slope_cm-1_per_GPa": 1.7, "kinetic_energy_and_motion": "O 97%; stretches Mo–O"}, {"frequency_cm-1": 867, "symmetry": "Ag", "allowed_in": "Raman", "gruneisen_parameter": 0.27, "slope_cm-1_per_GPa": 2.0, "kinetic_energy_and_motion": "O 89%; stretches Mo–O"}], "bulk_modulus_GPa": 117, "percent_change_of_axes_for_1_percent_of_volume": {"a": 0.4, "b": 0.36, "c": 0.31}}, "ground_state": {"method": "r²SCAN", "program": "dft", "energy_above_hull_meV_per_atom": 0, "magnetic_order": "antiferromagnetic", "kind_of_order_is_decided_in_this_method": false}, "notes_on_the_results": {"notes": ["A separate calculation of its harmonic spectrum, by frozen waves, found no imaginary mode at its own wavevectors.", "The remaining notes are on the crystal's structure and ground state.", "The magnetic order is undecided, since the lowest states are too close to rank with confidence."]}, "run_times": {"this_property": ["r²SCAN relaxation in a fixed cell, 7 runs (36 atoms, 105 k-points, spin-polarised): from 3.6 min (4 steps) to 9.7 min (6 steps) on 16 vCPUs (AMD EPYC), summing to 43 min.", "r²SCAN finite-difference Γ-point phonons with their ground state, with its SCF unconverged, 2 runs (36 atoms, 36 k-points, spin-polarised): 6.7 to 14 min each on 16 vCPUs (AMD EPYC).", "r²SCAN finite-difference Γ-point phonons with their ground state, 3 runs (36 atoms, 36 k-points, spin-polarised): 2.0 to 2.3 h each on 16 vCPUs (AMD EPYC), summing to 6.5 h.", "Together these used 120 vCPU-hours."]}}